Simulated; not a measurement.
{"formula": "Sc2Mg3Ga3", "space_group": "Pm", "property": "orbital make-up of the electronic states", "method": {"name": "r²SCAN, with Löwdin's projections of the states", "program": "our DFT code", "known_error": "In our tests on 61 crystals, our DFT code and VASP agreed within 0.05 eV on a centre and 1 point on a share nine times in ten, but another choice of orbitals often changes a share by 10 to 60% of itself, and typically moves a centre by 0.1 eV, or by 0.3 for an early metal's d and 0.7 for a metal's p."}, "notes": ["Our DFT code projects the states on free atoms' orbitals, made orthogonal by Löwdin's method, and our own script averages over energy, so counts and shares are approximate.", "A shell's centre is the mean energy of the middle 80% of its filled states, over all its element's atoms, and its marks are the means around their 10% and 90% points. Its count includes its share of the bonds, so a formally empty shell has one too.", "Energies are from the Fermi level, and states are counted down to −17 eV. A shell may have gaps between its marks, so its centre is a mean and needn't be a level. Weight in a distant band can pull a mark far out, and the centre too.", "Densities of states are of both spins, and are converged to about 5%, except beside narrow peaks and in dips. Those at the Fermi level are averaged over about 0.1 eV, so beside a steep edge they take in its tail.", "The rest of the states lies in shells that aren't named, such as most elements' outer s, or in no orbital, as between the atoms. Most metals' empty p shells aren't projected on, so their neighbours' counts and shares take in part of that weight.", "The d shell of Sc is wide enough to take in part of the neighbours' states, so its weight in the filled states and at the Fermi level can be too high."], "values": {"filled_shells": {"Sc 3d": {"electrons_per_atom": 2.1, "centre_eV": -1.66, "lower_mark_eV": -4.9, "upper_mark_eV": -0.3}, "Ga 4s": {"electrons_per_atom": 1.4, "centre_eV": -6.44, "lower_mark_eV": -8.6, "upper_mark_eV": -2.8}, "Ga 4p": {"electrons_per_atom": 2.9, "centre_eV": -2.61, "lower_mark_eV": -6.0, "upper_mark_eV": -0.8}}, "states_at_the_fermi_level_per_eV_per_atom": 0.42, "mean_states_per_eV_per_atom_in_ranges_from_the_fermi_level": {"−1.5 to 0 eV": 0.45, "−0.3 to 0 eV": 0.41, "0 to 0.3 eV": 0.43, "0 to 1.5 eV": 0.57}, "shares_at_the_fermi_level_percent": {"Sc 3d": 49, "Ga 4p": 29, "Ga 4s": 4, "the rest": 18}, "states_at_the_fermi_level_per_eV_per_atom_of_its_element": {"Sc 3d": 0.81, "Ga 4s": 0.043, "Ga 4p": 0.32}}, "structure": {"cell": {"a": 5.877, "b": 4.723, "c": 6.039, "beta": 115.09}, "sites": [["Sc", "1a", 0, 0, 0], ["Sc", "1b", 0.3159, 0.5, 0.7307], ["Mg", "1a", 0.4945, 0, 0.5098], ["Mg", "1a", 0.9822, 0, 0.4998], ["Mg", "1b", 0.7983, 0.5, 0.1982], ["Ga", "1a", 0.5116, 0, 0.0191], ["Ga", "1b", 0.3073, 0.5, 0.2344], ["Ga", "1b", 0.8052, 0.5, 0.6863]], "relaxed_in": "r²SCAN", "starting_structure": "a calculated one from the Open Quantum Materials Database"}, "ground_state": {"method": "r²SCAN", "program": "our DFT code", "energy_above_hull_meV_per_atom": 70, "magnetic_order": "none"}, "notes_on_the_results": {"notes": ["Within 1.5 eV of the Fermi level the density of states, per eV and atom and averaged over about 0.1 eV, is highest (0.83) at +1.40 eV. Within 1.5 eV of the Fermi level it is lowest (0.38) at −0.70 eV."]}, "run_times": {"this_property": ["Our DFT code, r²SCAN single point with density of states (8 atoms, 392 k-points, 2,184-point k-mesh for the density of states): 55 s on 16 vCPUs (AMD EPYC)."]}}